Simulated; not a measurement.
{"reaction": "[W(NMe2)5]2 → 2 W(NMe2)5", "what": "Splitting the dimer of pentakis(dimethylamido)tungsten, in the gas", "ligands": {"NMe2": "dimethylamido"}, "about": "Each species is calculated as one uncharged molecule in vacuum, in its lowest form found, whatever its form in a real solid, liquid or vapour. Molecules are chosen to fill series, and some have never been made.", "series": ["Splitting the dimer of M(NMe2)5, in the gas", "Splitting the dimer of WZ5, in the gas"], "method": {"program": "The DFT code, in Gaussian basis sets, with all electrons and scalar relativity (X2C).", "structures": "Shapes, conformers and spins were searched with the learned potential OrbMol-v2. The lowest few of each spin were then relaxed in PBE0-D3(BJ), which also gave the harmonic vibrations. That used x2c-TZVPPall on C and H, and the energies' basis on other atoms.", "energies": "Single points on those structures, each with a search for lower electronic states, in x2c-TZVPPall (quadruple zeta from K on) with added diffuse functions, and with no counterpoise correction. Open shells are unrestricted, and so is a singlet where that lowers it. Each species has the spin that is lowest in ωB97M-V, which is the main method. ωB97M(2) is a double hybrid. Its second-order term can fail badly for a partly filled d shell, above all in the first row.", "thermal_terms": "An ideal gas at 1 bar, of rigid rotors with PBE0-D3(BJ)'s unscaled harmonic vibrations. The entropy of modes under about 100 cm⁻¹ is damped by Grimme's formula. Only one conformer counts, so entropies and free energies of floppy molecules are rough. All the methods share these terms, and the spin–orbit shift.", "charges_and_bond_orders": "Intrinsic charges and spin populations come from the DFT code's own form of intrinsic atomic orbitals, and bond orders are Wiberg–Mayer indices in similar orbitals.", "spin_orbit_coupling": "Its shift is that of self-consistent two-component PBE0, in a triple-zeta basis with spin–orbit core potentials on heavy atoms. A light degenerate radical has its first-order lowering instead, and a free F, Cl or Br atom has its hydride's shift plus that lowering (an atom's from the DFT code's built-in PBE atom)."}, "check_against_measurements": "This reaction counts as unchecked, as the check had too few cases like it. On 20 measured enthalpies of splitting dimers (halides of Li, Na, K, Al, Ga, In, Sn and Fe, and Al2Me6), ωB97M-V is off by a mean of 5 kJ/mol (3.1%), and passes the marks that were set beforehand.", "check_of_the_search": "Of 139 random reactions that were searched again, with 2.5 times the effort and other random starts, 0 of 263 species and 2 of 32 saddles came out over 4 kJ/mol lower. The largest fall in a barrier was 41 kJ/mol (13%). The reaction enthalpies moved by a mean of 0.1 kJ/mol (0.04%). That leaves out 1 whose repeat hadn't ended.", "doubts": ["Some of these results are doubtful; see the notes after them."], "products_less_reactants": {"enthalpy_at_298_K_kJ_per_mol": {"ωB97M-V": 34.3, "PBE0-D3(BJ)": 34.4, "r²SCAN-D4": 30.0, "ωB97M(2)": 30.9}, "agreement": "The 4 values agree on its sign. They span 4 kJ/mol, or 13% of ωB97M-V's.", "its_parts_kJ_per_mol": {"ωB97M-V electronic energy": 39.0, "spin–orbit shift": 0.2, "PBE0-D3(BJ) zero-point energy": -1.4, "heating to 298 K": -3.4}, "PBE0-D3(BJ)_entropy_at_298_K_J_per_mol_K": 202, "ωB97M-V_Gibbs_energy_at_1_bar_kJ_per_mol": {"298 K": -26, "500 K": -71, "700 K": -115}, "D3(BJ)_dispersion's_part_of_PBE0's_value_kJ_per_mol": 44.8}, "ceilings_on_the_rate": {"method": "A rough ceiling, as no path was searched: the equilibrium constant, times the rate at which the two products would rejoin if every collision of hard spheres 5 Å across did so, and at most kT/h. A barrier to rejoining, a change of spin or the need to line up makes the real rate lower, perhaps by powers of ten. It's the forward rate alone, in the high-pressure limit, so a small molecule at a reactor's pressure can be far slower, and a surface far faster. The rates aren't checked against measurements, and an error of 10 kJ/mol changes one 8-fold at 300 °C. The methods share their entropies, whose error can be tenfold too, and isn't in the spread.", "200 °C": "In every method it's at the cap that kT/h sets, 10^13.0 per s, so the energies don't limit it.", "300 °C": "In every method it's at the cap that kT/h sets, 10^13.1 per s, so the energies don't limit it.", "400 °C": "In every method it's at the cap that kT/h sets, 10^13.1 per s, so the energies don't limit it."}, "species": [{"species": "[W(NMe2)5]2", "name": "pentakis(dimethylamido)tungsten dimer", "formula": "C20H60N10W2", "spin": "singlet", "⟨S²⟩_in_ωB97M-V": 1.007, "spins_tried": ["singlet", "triplet"], "electronic_energies_of_other_low_spins_over_this_one_kJ_per_mol": {"triplet": {"ωB97M-V": 0.0, "PBE0-D3(BJ)": 0.0, "r²SCAN-D4": 0.0, "ωB97M(2)": 0.0}}, "starts_relaxed": {"by the learned potential": 178, "by DFT, until clearly higher": 6}, "in_PBE0-D3(BJ)": {"bonds_to_the_centre": [{"ligand": "NMe2", "count": 4, "distances_Å": {"W–N": 2.015}, "bond_order": 0.86, "relaxed_force_constant_N_per_m": 244, "ligand's_intrinsic_charge_e": -0.31}, {"ligand": "NMe2", "count": 4, "distances_Å": {"W–N": 2.003}, "bond_order": 0.88, "relaxed_force_constant_N_per_m": 289, "ligand's_intrinsic_charge_e": -0.31}, {"ligand": "NMe2", "count": 2, "distances_Å": {"W–N": 1.952}, "bond_order": 1.01, "relaxed_force_constant_N_per_m": 338, "ligand's_intrinsic_charge_e": -0.23}], "angles_degrees": {"N–W–N": [88, 89, 94, 109, 110, 141, 171]}, "distance_between_the_centres_Å": 6.181, "bond_order_between_the_centres": 0.0, "centre's_charge_e": {"intrinsic": 1.49, "Bader": 2.45}, "centre's_intrinsic_spin_population": 0.89, "dipole_moment_D": 0.01, "highest_filled_level_eV": -4.02, "orbital_gap_eV": 2.98, "zero_point_energy_kJ_per_mol": 2163.0, "entropy_at_298_K_J_per_mol_K": 1126, "strongest_harmonic_infrared_bands_[cm⁻¹,km/mol]": [[974, 636], [2964, 735], [2977, 846], [2985, 530], [2996, 510]], "atoms_Å": "W 0.000 0.000 0.000; C 0.404 2.100 2.190; N 0.768 1.649 0.868; C 1.884 2.424 0.385; H 0.093 3.155 2.183; H -0.420 1.510 2.592; H 1.246 2.035 2.894; H 2.240 2.045 -0.570; H 2.724 2.382 1.094; H 1.626 3.488 0.266; C 1.957 -2.324 0.304; N 1.487 -1.058 0.825; C 2.341 -0.678 1.925; H 1.360 -2.651 -0.543; H 3.001 -2.228 -0.026; H 1.937 -3.114 1.067; H 2.031 0.263 2.365; H 3.386 -0.578 1.597; H 2.329 -1.444 2.713; C 0.367 1.879 -2.323; N 0.496 0.535 -1.811; C 1.039 -0.349 -2.815; H 1.327 2.270 -2.691; H -0.335 1.898 -3.167; H -0.008 2.555 -1.558; H 1.116 -1.367 -2.441; H 2.046 -0.018 -3.105; H 0.427 -0.359 -3.728; C -1.101 -2.815 0.353; N -0.836 -1.744 -0.577; C -1.414 -2.063 -1.859; H -0.669 -3.766 0.005; H -2.179 -2.997 0.481; H -0.677 -2.599 1.334; H -0.933 -2.938 -2.324; H -1.338 -1.221 -2.543; H -2.480 -2.312 -1.754; C -2.177 2.083 0.562; N -1.840 0.683 0.398; C -3.072 -0.070 0.444; H -2.935 2.371 -0.179; H -1.309 2.721 0.423; H -2.607 2.287 1.552; H -3.738 0.214 -0.384; H -3.619 0.137 1.373; H -2.895 -1.137 0.388; W -2.617 -3.681 4.220; C -3.037 -5.777 2.030; N -3.395 -5.326 3.354; C -4.513 -6.097 3.840; H -2.730 -6.833 2.035; H -2.213 -5.190 1.626; H -3.882 -5.708 1.329; H -4.864 -5.716 4.797; H -5.355 -6.051 3.134; H -4.259 -7.162 3.957; C -4.565 -1.348 3.923; N -4.102 -2.617 3.400; C -4.963 -2.993 2.303; H -3.964 -1.024 4.768; H -5.608 -1.440 4.255; H -4.543 -0.559 3.159; H -4.660 -3.936 1.863; H -6.006 -3.087 2.636; H -4.950 -2.228 1.515; C -2.985 -5.560 6.543; N -3.110 -4.216 6.031; C -3.646 -3.330 7.037; H -3.945 -5.947 6.915; H -2.279 -5.583 7.384; H -2.616 -6.238 5.776; H -3.719 -2.311 6.664; H -4.653 -3.655 7.331; H -3.029 -3.322 7.948; C -1.506 -0.871 3.863; N -1.771 -1.941 4.794; C -1.186 -1.626 6.073; H -1.931 0.082 4.213; H -0.428 -0.694 3.729; H -1.935 -1.085 2.884; H -1.661 -0.749 6.541; H -1.263 -2.467 6.758; H -0.119 -1.382 5.965; C -0.451 -5.774 3.651; N -0.780 -4.372 3.818; C 0.455 -3.625 3.767; H 0.309 -6.066 4.389; H -1.320 -6.408 3.792; H -0.024 -5.978 2.659; H 1.122 -3.911 4.592; H 0.997 -3.835 2.835; H 0.282 -2.557 3.822"}}, {"species": "W(NMe2)5", "name": "pentakis(dimethylamido)tungsten", "formula": "C10H30N5W", "spin": "doublet", "⟨S²⟩_in_ωB97M-V": 0.754, "starts_relaxed": {"by the learned potential": 40, "by DFT, until clearly higher": 1}, "in_PBE0-D3(BJ)": {"bonds_to_the_centre": [{"ligand": "NMe2", "count": 2, "distances_Å": {"W–N": 1.998}, "bond_order": 0.89, "relaxed_force_constant_N_per_m": 286, "ligand's_intrinsic_charge_e": -0.31}, {"ligand": "NMe2", "count": 1, "distances_Å": {"W–N": 1.958}, "bond_order": 0.99, "relaxed_force_constant_N_per_m": 321, "ligand's_intrinsic_charge_e": -0.25}, {"ligand": "NMe2", "count": 2, "distances_Å": {"W–N": 2.019}, "bond_order": 0.85, "relaxed_force_constant_N_per_m": 234, "ligand's_intrinsic_charge_e": -0.32}], "angles_degrees": {"N–W–N": [89, 93, 111, 138, 173]}, "centre's_charge_e": {"intrinsic": 1.49, "Bader": 2.45}, "centre's_intrinsic_spin_population": 0.89, "dipole_moment_D": 0.3, "highest_filled_level_eV": -4.02, "orbital_gap_eV": 2.96, "zero_point_energy_kJ_per_mol": 1080.8, "entropy_at_298_K_J_per_mol_K": 664, "strongest_harmonic_infrared_bands_[cm⁻¹,km/mol]": [[973, 364], [996, 274], [2963, 588], [2980, 568], [2997, 277]], "atoms_Å": "W 0.000 0.000 0.000; C 2.994 -0.461 -0.657; N 1.922 -0.450 0.312; C 2.461 -0.896 1.580; H 2.653 -0.143 -1.634; H 3.423 -1.469 -0.752; H 3.811 0.204 -0.345; H 3.234 -0.214 1.961; H 2.938 -1.877 1.453; H 1.683 -0.992 2.332; C -2.157 -1.977 -0.753; N -1.134 -1.585 0.188; C -1.061 -2.520 1.285; H -1.998 -2.995 -1.134; H -2.191 -1.296 -1.601; H -3.143 -1.963 -0.269; H -2.027 -2.628 1.800; H -0.778 -3.515 0.917; H -0.317 -2.209 2.016; C 0.271 -1.560 -2.670; N 0.298 -0.297 -1.975; C 0.770 0.732 -2.871; H -0.453 -1.561 -3.500; H 1.254 -1.781 -3.111; H 0.024 -2.374 -1.993; H 0.859 1.690 -2.357; H 0.087 0.867 -3.723; H 1.750 0.484 -3.304; C -1.256 0.183 2.833; N -0.157 0.494 1.952; C 0.752 1.394 2.620; H -0.927 -0.368 3.728; H -1.737 1.105 3.192; H -2.014 -0.406 2.322; H 0.245 2.303 2.975; H 1.198 0.928 3.511; H 1.564 1.695 1.957; C -1.825 1.785 -1.685; N -1.088 1.614 -0.449; C -1.346 2.765 0.385; H -1.481 2.663 -2.250; H -1.742 0.910 -2.323; H -2.888 1.947 -1.462; H -1.027 3.691 -0.115; H -2.422 2.869 0.586; H -0.828 2.696 1.333"}}], "notes_on_the_results": {"doubts": ["In ωB97M-V, [W(NMe2)5]2 is a mixture of spins (⟨S²⟩ is 1.01, against 0.00 for a pure singlet), and its energy isn't corrected for that.", "In ωB97M-V the triplet of [W(NMe2)5]2 is only 0 kJ/mol higher, which is too little to be sure of its spin."], "remarks": ["The lowest dimer found is a loose pair, with no bonded bridge."]}, "run_times": ["search over shapes, conformers and spins, with the learned potential OrbMol-v2, 2 runs (46 to 92 atoms): 767 to 5,812 s each on 4 vCPUs (AMD EPYC, Intel Xeon).", "PBE0-D3(BJ) relaxations and vibrations, in the DFT code (92 atoms): 2,099 s on one H200.", "single points in four functionals, with PBE0's charges and bond orders, in the DFT code, 2 runs (92 atoms): 188 to 214 s each on one H200.", "PBE0-D3(BJ) relaxations and vibrations, in the DFT code (46 atoms): 10,551 s on 16 vCPUs (Intel Xeon).", "single points in four functionals, with PBE0's charges and bond orders, in the DFT code (46 atoms): 884 s on 16 vCPUs (AMD EPYC).", "PBE0 single points without and with spin–orbit coupling, in the DFT code (92 atoms): 1,801 s on 32 vCPUs (Intel Xeon).", "PBE0 single points without and with spin–orbit coupling, in the DFT code (46 atoms): 374 s on 16 vCPUs (AMD EPYC)."]}